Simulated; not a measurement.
{"formula": "Sr2MnSi2O7", "space_group": "P-42_1m", "property": "infrared spectrum", "method": {"name": "r²SCAN+U (U = 1.7 eV on Mn), from the harmonic vibrations at Γ and the Born charges, with those charges from Berry phases, and with the electronic permittivity in HSE06", "program": "dft", "known_error": "In our tests of r²SCAN on 200 measured infrared and Raman lines of 41 crystals, half of the frequencies were within 1.6% and nine in ten within 7%, soft ones worst, but no intensity was compared with a measurement; none of those tests was on a magnet."}, "notes": ["In our tests HSE06's electronic permittivity was 5% below the measured one in MnO, and 7 to 25% below PBEsol+U's in four oxides.", "By symmetry, the optical modes are 10A1 + 7B1, seen in Raman spectra alone; 10B2 + 18E, seen in both Raman and infrared spectra; and 6A2, seen in neither.", "The lines are at their harmonic, transverse frequencies. Stability away from Γ wasn't calculated. Intensities are areas, averaged over directions and for a mole of the formula as it's written. A relative one has the largest as 100, and is null where symmetry forbids the line. Brackets give the direction of the field that is absorbed. Only the main shares of the kinetic energy are given. A line with no motion named may still stretch bonds.", "The remaining notes are on the crystal's structure and ground state.", "In our tests on oxides of divalent Mn or Ni, the gap in r²SCAN with a U was mostly too narrow, by up to 1.8 eV.", "r²SCAN+U can choose the wrong magnetic order, or give one to a crystal that really has none."], "caution": "Some of these results are doubtful; see the notes after them.", "values": {"infrared_active_lines": 28, "strongest_line_cm-1": 904, "its_intensity_km_per_mol": 1523, "total_intensity_km_per_mol": 6895, "highest_polar_longitudinal_frequency_cm-1": 1068, "lines": [{"frequency_cm-1": 72, "symmetry": "B1", "relative_intensity": null, "raman_active": true, "kinetic_energy": "Sr 83%"}, {"frequency_cm-1": 77, "symmetry": "E (⊥ c)", "relative_intensity": 2, "raman_active": true, "kinetic_energy": "Sr 51%, O 31%"}, {"frequency_cm-1": 92, "symmetry": "A2", "relative_intensity": null, "raman_active": false, "kinetic_energy": "Sr 69%, O 28%"}, {"frequency_cm-1": 102, "symmetry": "A1", "relative_intensity": null, "raman_active": true, "kinetic_energy": "Sr 100%"}, {"frequency_cm-1": 109, "symmetry": "E (⊥ c)", "relative_intensity": 5, "raman_active": true, "kinetic_energy": "Sr 62%, O 19%, Mn 16%"}, {"frequency_cm-1": 119, "symmetry": "B1", "relative_intensity": null, "raman_active": true, "kinetic_energy": "Mn 47%, O 27%, Sr 16%"}, {"frequency_cm-1": 130, "symmetry": "E (⊥ c)", "relative_intensity": 16, "raman_active": true, "kinetic_energy": "Sr 66%, O 22%"}, {"frequency_cm-1": 134, "symmetry": "E (⊥ c)", "relative_intensity": 3, "raman_active": true, "kinetic_energy": "O 39%, Mn 36%"}, {"frequency_cm-1": 143, "symmetry": "B2 (∥ c)", "relative_intensity": 6, "raman_active": true, "kinetic_energy": "Sr 63%, Mn 22%"}, {"frequency_cm-1": 145, "symmetry": "B1", "relative_intensity": null, "raman_active": true, "kinetic_energy": "O 64%, Mn 28%"}, {"frequency_cm-1": 151, "symmetry": "A1", "relative_intensity": null, "raman_active": true, "kinetic_energy": "Sr 83%"}, {"frequency_cm-1": 164, "symmetry": "E (⊥ c)", "relative_intensity": 3, "raman_active": true, "kinetic_energy": "O 72%"}, {"frequency_cm-1": 168, "symmetry": "A2", "relative_intensity": null, "raman_active": false, "kinetic_energy": "O 53%, Sr 30%, Si 17%"}, {"frequency_cm-1": 170, "symmetry": "B2 (∥ c)", "relative_intensity": 0, "raman_active": true, "kinetic_energy": "Mn 48%, Sr 36%"}, {"frequency_cm-1": 183, "symmetry": "E (⊥ c)", "relative_intensity": 1, "raman_active": true, "kinetic_energy": "O 69%, Si 16%"}, {"frequency_cm-1": 191, "symmetry": "A1", "relative_intensity": null, "raman_active": true, "kinetic_energy": "O 60%, Si 34%", "motion": "shifts Si₂O₇ groups"}, {"frequency_cm-1": 198, "symmetry": "E (⊥ c)", "relative_intensity": 16, "raman_active": true, "kinetic_energy": "Sr 52%, O 41%"}, {"frequency_cm-1": 225, "symmetry": "B2 (∥ c)", "relative_intensity": 22, "raman_active": true, "kinetic_energy": "Sr 48%, O 31%"}, {"frequency_cm-1": 226, "symmetry": "A1", "relative_intensity": null, "raman_active": true, "kinetic_energy": "O 82%", "motion": "bends Si₂O₇ groups"}, {"frequency_cm-1": 241, "symmetry": "A2", "relative_intensity": null, "raman_active": false, "kinetic_energy": "O 100%", "motion": "bends Si₂O₇ groups"}, {"frequency_cm-1": 243, "symmetry": "B2 (∥ c)", "relative_intensity": 0, "raman_active": true, "kinetic_energy": "O 87%", "motion": "bends Si₂O₇ groups"}, {"frequency_cm-1": 256, "symmetry": "B1", "relative_intensity": null, "raman_active": true, "kinetic_energy": "O 98%", "motion": "bends Si₂O₇ groups"}, {"frequency_cm-1": 268, "symmetry": "E (⊥ c)", "relative_intensity": 9, "raman_active": true, "kinetic_energy": "Mn 53%, O 36%"}, {"frequency_cm-1": 304, "symmetry": "E (⊥ c)", "relative_intensity": 2, "raman_active": true, "kinetic_energy": "O 81%, Si 15%", "motion": "bends Si₂O₇ groups"}, {"frequency_cm-1": 304, "symmetry": "A1", "relative_intensity": null, "raman_active": true, "kinetic_energy": "O 93%", "motion": "bends Si₂O₇ groups"}, {"frequency_cm-1": 326, "symmetry": "E (⊥ c)", "relative_intensity": 5, "raman_active": true, "kinetic_energy": "O 79%", "motion": "bends Si₂O₇ groups"}, {"frequency_cm-1": 351, "symmetry": "B2 (∥ c)", "relative_intensity": 0, "raman_active": true, "kinetic_energy": "O 80%, Si 16%", "motion": "bends Si₂O₇ groups"}, {"frequency_cm-1": 413, "symmetry": "B1", "relative_intensity": null, "raman_active": true, "kinetic_energy": "O 90%", "motion": "bends Si₂O₇ groups"}, {"frequency_cm-1": 432, "symmetry": "E (⊥ c)", "relative_intensity": 52, "raman_active": true, "kinetic_energy": "O 86%", "motion": "bends Si₂O₇ groups"}, {"frequency_cm-1": 439, "symmetry": "A2", "relative_intensity": null, "raman_active": false, "kinetic_energy": "O 61%, Si 38%", "motion": "bends Si₂O₇ groups"}, {"frequency_cm-1": 445, "symmetry": "B1", "relative_intensity": null, "raman_active": true, "kinetic_energy": "O 58%, Si 35%", "motion": "bends Si₂O₇ groups"}, {"frequency_cm-1": 457, "symmetry": "B2 (∥ c)", "relative_intensity": 3, "raman_active": true, "kinetic_energy": "O 95%", "motion": "bends Si₂O₇ groups"}, {"frequency_cm-1": 461, "symmetry": "A1", "relative_intensity": null, "raman_active": true, "kinetic_energy": "O 98%", "motion": "bends Si₂O₇ groups"}, {"frequency_cm-1": 463, "symmetry": "A2", "relative_intensity": null, "raman_active": false, "kinetic_energy": "O 99%", "motion": "bends Si₂O₇ groups"}, {"frequency_cm-1": 471, "symmetry": "E (⊥ c)", "relative_intensity": 24, "raman_active": true, "kinetic_energy": "O 60%, Si 36%", "motion": "bends Si₂O₇ groups"}, {"frequency_cm-1": 526, "symmetry": "E (⊥ c)", "relative_intensity": 0, "raman_active": true, "kinetic_energy": "O 75%, Si 20%", "motion": "bends Si₂O₇ groups"}, {"frequency_cm-1": 562, "symmetry": "E (⊥ c)", "relative_intensity": 0, "raman_active": true, "kinetic_energy": "O 78%, Si 16%", "motion": "bends Si₂O₇ groups"}, {"frequency_cm-1": 582, "symmetry": "B2 (∥ c)", "relative_intensity": 21, "raman_active": true, "kinetic_energy": "O 79%, Si 18%", "motion": "bends Si₂O₇ groups"}, {"frequency_cm-1": 585, "symmetry": "A1", "relative_intensity": null, "raman_active": true, "kinetic_energy": "O 73%, Si 27%", "motion": "bends Si₂O₇ groups"}, {"frequency_cm-1": 646, "symmetry": "A1", "relative_intensity": null, "raman_active": true, "kinetic_energy": "Si 53%, O 47%", "motion": "stretches Si–O symmetrically"}, {"frequency_cm-1": 660, "symmetry": "B2 (∥ c)", "relative_intensity": 2, "raman_active": true, "kinetic_energy": "Si 53%, O 47%", "motion": "stretches Si–O symmetrically"}, {"frequency_cm-1": 831, "symmetry": "E (⊥ c)", "relative_intensity": 40, "raman_active": true, "kinetic_energy": "O 87%", "motion": "stretches Si–O"}, {"frequency_cm-1": 897, "symmetry": "B2 (∥ c)", "relative_intensity": 4, "raman_active": true, "kinetic_energy": "O 76%, Si 23%", "motion": "stretches Si–O symmetrically"}, {"frequency_cm-1": 898, "symmetry": "B1", "relative_intensity": null, "raman_active": true, "kinetic_energy": "O 58%, Si 42%", "motion": "stretches Si–O antisymmetrically"}, {"frequency_cm-1": 899, "symmetry": "A1", "relative_intensity": null, "raman_active": true, "kinetic_energy": "O 79%, Si 21%", "motion": "stretches Si–O symmetrically"}, {"frequency_cm-1": 904, "symmetry": "E (⊥ c)", "relative_intensity": 100, "raman_active": true, "kinetic_energy": "O 56%, Si 44%", "motion": "stretches Si–O antisymmetrically"}, {"frequency_cm-1": 971, "symmetry": "E (⊥ c)", "relative_intensity": 21, "raman_active": true, "kinetic_energy": "O 65%, Si 35%", "motion": "stretches Si–O antisymmetrically"}, {"frequency_cm-1": 975, "symmetry": "A2", "relative_intensity": null, "raman_active": false, "kinetic_energy": "O 59%, Si 41%", "motion": "stretches Si–O antisymmetrically"}, {"frequency_cm-1": 995, "symmetry": "B2 (∥ c)", "relative_intensity": 80, "raman_active": true, "kinetic_energy": "O 52%, Si 48%", "motion": "stretches Si–O antisymmetrically"}, {"frequency_cm-1": 996, "symmetry": "A1", "relative_intensity": null, "raman_active": true, "kinetic_energy": "O 54%, Si 46%", "motion": "stretches Si–O antisymmetrically"}, {"frequency_cm-1": 1013, "symmetry": "E (⊥ c)", "relative_intensity": 16, "raman_active": true, "kinetic_energy": "O 76%, Si 24%", "motion": "stretches Si–O antisymmetrically"}]}, "structure": {"cell": {"a": 8.143, "c": 5.157}, "sites": [["Sr", "4e", 0.1665, 0.6665, 0.4938], ["Mn", "2a", 0, 0, 0], ["Si", "4e", 0.3633, 0.8633, 0.0616], ["O", "2c", 0, 0.5, 0.8336], ["O", "4e", 0.3601, 0.8601, 0.7511], ["O", "8f", 0.0784, 0.196, 0.7915]], "relaxed_in": "r²SCAN+U (U = 1.7 eV on Mn)", "starting_structure": "a measured one from the Crystallography Open Database"}, "ground_state": {"method": "r²SCAN+U", "program": "dft", "energy_above_hull_meV_per_atom": 0, "magnetic_order": "antiferromagnetic"}, "notes_on_the_results": {"notes": ["The second strongest line, at 995 cm⁻¹, is 80% as strong as the strongest, so a small error could make them change places.", "The Born charges, as means over directions and each element's atoms, are 2.47 for Sr, 2.05 for Mn, 2.90 for Si and −1.83 for O."]}, "run_times": {"this_property": ["r²SCAN+U finite-difference Γ-point phonons with their ground state (24 atoms, 24 k-points, spin-polarised): 45 min on 4 vCPUs (AMD EPYC 9R45).", "r²SCAN+U single point with Berry-phase polarisation, 20 runs (24 atoms, 45 k-points, spin-polarised): 2.1 to 6.3 min each on 4 vCPUs, summing to 76 min.", "r²SCAN+U single point with Berry-phase polarisation, 4 runs (24 atoms, 45 k-points, spin-polarised): 36 to 70 s each on 16 vCPUs (AMD EPYC), summing to 3.5 min.", "HSE06 single point (24 atoms, 8 k-points, spin-polarised): 32 s on 16 vCPUs (AMD EPYC).", "HSE06 DFPT permittivity and Born charges with their ground state (24 atoms, 8 k-points, spin-polarised): 6.2 min on 16 vCPUs (Intel Xeon).", "Together these used 11 vCPU-hours."]}}